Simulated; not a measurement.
{"formula": "Cu2HgSiS4", "space_group": "Pmn2_1", "property": "point defect", "of": {"defect": "Cu on Si's site"}, "method": {"name": "HSE06 supercell at one k-point, with the atoms held where r²SCAN left them after a search in PBEsol, and corrected for its size", "program": "VASP 6.6.1, with our DFT code for the band gap and the permittivities, and pydefect 0.10.1 for the correction", "known_error": "This sort of defect wasn't checked systematically, but donors' levels deeper than 0.1 eV were 0.3 eV from measured ones on average, and anion vacancies' 0.5 eV."}, "notes": ["Charges from +1 to −3 were calculated, in a supercell of 64 atoms whose images lie 11.8 Å apart. There, at one mean-value k-point, away from Γ, VASP relaxed twelve defect structures with PBEsol, and then, with r²SCAN, the best at each charge that the defect held. A relaxation stops, often at its first step in the second functional, once it is predicted to gain under 4 meV more in the first or 8 meV in the second, and that gain is counted. One that runs out of steps may have up to 50 meV left. The size correction (after Kumagai and Oba) uses a static permittivity of 10.2 to 15.0 by axis.", "VASP then ran HSE06 on six of the defect's structures and on the perfect cell, with the atoms held. Those are the states that were stable in r²SCAN or might become so, and the hybrid hasn't tested any other charge. The valence-band top is the perfect cell's highest level, moved by r²SCAN's step from its k-point to the true top, and the gap of 1.6 eV is HSE06's by our DFT code. These values leave out spin–orbit coupling, which hardly changes the ground state's gap.", "Where Cu has a partly filled d or f shell, its levels are less sure, since its structures and spins are r²SCAN's, and a hybrid too can misplace such a shell.", "Each charge's spin was chosen in PBEsol, at a k-point that splits degenerate levels, so a higher one may be the true one. Only the nearest neighbours are listed, so longer bonds may be left out.", "The remaining notes are on the crystal's structure and ground state.", "r²SCAN puts Cu's and Ag's filled d levels too high, so such a compound's gap is typically 0.6 to 1.1 eV too narrow, and can close."], "caution": "Some of these results are doubtful; see the notes after them.", "values": {"host_band_gap_eV": 1.64, "stable_charges": [0, -1, -2], "further_charges_may_be_stable": true, "transition_levels": [{"charges": "0/-1", "above_valence_band_eV": null, "below_conduction_band_eV": null}, {"charges": "-1/-2", "above_valence_band_eV": 0.88, "below_conduction_band_eV": 0.75}]}, "structure": {"cell": {"a": 7.609, "b": 6.447, "c": 6.266}, "sites": [["Cu", "4b", 0.2489, 0.1734, 0], ["Hg", "2a", 0, 0.3478, 0.4948], ["Si", "2a", 0, 0.6813, 0.0055], ["S", "2a", 0, 0.3576, 0.0893], ["S", "2a", 0, 0.7116, 0.6647], ["S", "4b", 0.2228, 0.8407, 0.1362]], "relaxed_in": "r²SCAN", "starting_structure": "a calculated one from the Materials Project"}, "ground_state": {"method": "r²SCAN", "program": "our DFT code", "energy_above_hull_meV_per_atom": 0, "magnetic_order": "none"}, "notes_on_the_results": {"notes": ["A carrier is widely spread in the hybrid. In so small a cell its exchange with itself and the size correction then make its level too deep, so that isn't settled. In our tests such acceptors came out 0.15 to 0.35 eV deeper than measured.", "A charge of +1 isn't counted, since its last carriers may belong to the host, and stay near the defect only in so small a cell. But it may be a real state of the defect.", "As the Fermi level rises through the gap, the defect's charge seems to go from +1 to 0, then −1, then −2. (+1/0) isn't settled, and came out 0.05 eV above the valence-band top and 1.58 eV below the conduction-band bottom. (0/−1) isn't settled, and came out 0.32 eV above the valence-band top and 1.31 eV below the conduction-band bottom. (−1/−2) lies 0.88 eV above the valence-band top and 0.75 eV below the conduction-band bottom.", "Counting from the valence-band top, the study from r²SCAN's energies, in the same gap, has (0/−1) at 0.17 eV; (−1/−2) at 1.35 eV. Not all of that study's levels are settled.", "At a charge of −2, with one unpaired electron and 44% of the atoms' spin on one Cu, it has 4 S at 2.25 Å, where Si had 4 S at 2.15 Å. At a charge of −1, with two unpaired electrons and 32% of the atoms' spin on one Cu and one S, it has 4 S at 2.22 to 2.25 Å, where Si had 4 S at 2.15 Å. At a charge of 0, with one unpaired electron and 45% of the atoms' spin on one Cu and three S, it has 4 S at 2.21 to 2.25 Å, where Si had 4 S at 2.15 Å. At a charge of +1, it has 4 S at 2.20 to 2.24 Å, where Si had 4 S at 2.15 Å.", "At a charge of 0 a carrier has a wide orbital, which in so small a cell gains up to 0.11 eV too much by exchange with itself, so it may be bound that much less.", "The closed shell at a charge of −3 didn't come out stable, but may be, since in r²SCAN the size correction and the valence-band top's move to HSE06's come to over two thirds of its level's height."]}, "run_times": {"this_property": ["Our DFT code, r²SCAN single point (16 atoms, 36 k-points): 13 s on 4 vCPUs (AMD EPYC).", "Our DFT code, HSE06 single point with band energies (16 atoms, 54 k-points, bands at 2 k-points): 2.4 min on 16 vCPUs (AMD EPYC).", "Our DFT code, r²SCAN single point with band energies (16 atoms, 64 k-points, bands at 4 k-points): 13 s on 4 vCPUs (AMD EPYC).", "Our DFT code, r²SCAN DFPT Γ-point phonons, permittivity and Born charges with their ground state (16 atoms, 120 k-points, 504-point k-mesh for the density and further k-points of its own for the field's response): 3.1 min on 16 vCPUs (AMD EPYC).", "pydefect, finite-size charge corrections, 25 runs: 2 to 3 s each on 4 vCPUs, summing to 52 s.", "Its runs, timed or not, include those on the perfect crystal, and the semilocal search for the defect's structures."]}}